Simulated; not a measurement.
{"material": "In(101) on TiSi₂(001) (C49 structure)", "family": "metal films on silicides and a germanide", "design": {"metal": "In(101)", "substrate": "C49-TiSi2(001)"}, "interface": "In(101) on TiSi₂(001) (C49 structure)", "metal_structure": "body-centred tetragonal", "model": "A clean film on a clean face, at 0 K. It is strained to a common cell with at least six of its atoms to a layer, and never to a smaller one or a multiple of that, even where the two lattices match, so it usually meets the face at many different sites. The work of adhesion is the work to part them, or twice the metal's surface energy if that is less. The contact angle follows from it by the Young–Dupré equation.", "method": "r²SCAN+rVV10 with PAW at 450 eV, in the DFT code. The learned potential PET-MAD searched for the face's reconstruction and the film's placing, and DFT relaxed the lowest that it found, with the ceramic's lower half held and the film's outer layers rigid. There is no dipole correction. Each material's crystal and surface energy, and an insulator's band edges, were calculated once beforehand, and aren't among this design's timed runs.", "check_against_measurements": {"summary": "No measurement of wetting was found for these crystals, so the values are unchecked. On insulating oxides and halides, the same method's changes were 0.73 J/m² off, against 0.84 for predicting none.", "properties": {}}, "caution": "Some of these results are doubtful; see the notes after them.", "work_of_adhesion_J_per_m2": 1.03, "work_to_part_J_per_m2": 1.42, "work_to_part_before_sides_relax_J_per_m2": 1.57, "work_to_part_by_PET_MAD_J_per_m2": 1.17, "given_back_as_sides_relax_J_per_m2": {"film": 0.1, "ceramic": 0.05}, "contact_angle_degrees": 0, "metal_surface_energy_J_per_m2": 0.52, "ceramic_surface_energy_mean_of_both_faces_J_per_m2": 1.88, "first_layer_above_highest_ceramic_atom_angstrom": 2.23, "first_layer_to_nearest_ceramic_atom": {"In–Ti": {"least_angstrom": 2.92, "mean_angstrom": 3.15, "film_atoms": 12, "film_atoms_near_the_least": 9, "near_means_within_angstrom": 0.35}, "In–Si": {"least_angstrom": 2.7, "mean_angstrom": 2.81, "film_atoms": 12, "film_atoms_near_the_least": 12, "near_means_within_angstrom": 0.35}}, "in_the_top_angstrom_of_a_cell_of_the_bare_face": "2 Si and 1 Ti", "area_angstrom2": 118.6, "film_principal_strains": [0.038, 0.0022], "angle_as_laid_between_film_shortest_in_plane_bond_and_face_shortest_repeat_degrees": 43.7, "k_mesh": [4, 2, 1], "crystals": ["TiSi₂ is indexed in Cmcm, with a = 3.521 Å, b = 13.469 Å, c = 3.562 Å, as DFT relaxed it. It started from the Materials Project's entry mp-1077503, which PET-MAD relaxed first."], "structure_relaxed_by_PET_MAD": {"cell_angstrom": [[-6.07, 3.407, 0.0], [-10.524, -13.628, 0.0], [0.0, 0.0, 30.41]], "elements": ["Ti", "Ti", "Ti", "Ti", "Ti", "Si", "Si", "Si", "Si", "Si", "Si", "Si", "Si", "Si", "Si", "Ti", "Ti", "Ti", "Ti", "Ti", "Si", "Si", "Si", "Si", "Si", "Si", "Si", "Si", "Si", "Si", "Ti", "Ti", "Ti", "Ti", "Ti", "Si", "Si", "Si", "Si", "Si", "Si", "Si", "Si", "Si", "Si", "Ti", "Ti", "Ti", "Ti", "Ti", "Si", "Si", "Si", "Si", "Si", "Si", "Si", "Si", "Si", "Si", "Ti", "Ti", "Ti", "Ti", "Ti", "Si", "Si", "Si", "Si", "Si", "Si", "Si", "Si", "Si", "Si", "Ti", "Ti", "Ti", "Ti", "Ti", "Si", "Si", "Si", "Si", "Si", "Si", "Si", "Si", "Si", "Si", "In", "In", "In", "In", "In", "In", "In", "In", "In", "In", "In", "In", "In", "In", "In", "In", "In", "In", "In", "In", "In", "In", "In", "In", "In", "In", "In", "In", "In", "In", "In", "In", "In", "In", "In", "In", "In", "In", "In", "In", "In", "In", "In", "In", "In", "In", "In", "In"], "positions_angstrom": [[-10.952, -9.877, 5.693], [-10.062, -6.47, 5.693], [-9.171, -3.063, 5.693], [-1.319, 0.344, 5.693], [-8.28, 0.344, 5.693], [-9.478, -12.082, 5.5], [-8.587, -8.675, 5.5], [-7.696, -5.268, 5.5], [-5.915, 1.546, 5.5], [-6.806, -1.861, 5.5], [-12.446, -7.667, 5.622], [-11.555, -4.26, 5.622], [-4.594, -4.26, 5.622], [-13.336, -11.074, 5.622], [-3.703, -0.853, 5.622], [-8.327, -10.563, 7.372], [-7.436, -7.156, 7.372], [-6.545, -3.749, 7.372], [-15.288, -10.563, 7.372], [-5.654, -0.342, 7.372], [-9.936, -8.322, 7.392], [-9.045, -4.915, 7.392], [-8.154, -1.508, 7.392], [-10.826, -11.729, 7.392], [-1.193, -1.508, 7.392], [-12.9, -9.368, 7.321], [-12.009, -5.961, 7.321], [-5.048, -5.961, 7.321], [-3.267, 0.853, 7.321], [-4.157, -2.554, 7.321], [-10.975, -9.87, 9.174], [-10.084, -6.463, 9.174], [-9.194, -3.056, 9.174], [-1.342, 0.351, 9.174], [-8.303, 0.351, 9.174], [-15.385, -8.717, 9.174], [-8.424, -8.717, 9.174], [-7.534, -5.31, 9.174], [-5.752, 1.504, 9.174], [-6.643, -1.903, 9.174], [-12.45, -7.664, 9.174], [-11.56, -4.257, 9.174], [-4.599, -4.257, 9.174], [-13.341, -11.071, 9.174], [-3.708, -0.85, 9.174], [-8.29, -10.571, 10.936], [-7.403, -7.165, 10.923], [-6.514, -3.76, 10.914], [-15.25, -10.575, 10.944], [-5.62, -0.348, 10.931], [-9.961, -8.321, 10.953], [-9.082, -4.913, 10.926], [-8.192, -1.497, 10.923], [-10.843, -11.724, 10.972], [-1.207, -1.492, 10.956], [-12.88, -9.374, 10.95], [-11.997, -5.964, 10.932], [-5.041, -5.962, 10.914], [-3.244, 0.851, 10.949], [-4.147, -2.55, 10.925], [-10.975, -9.854, 12.752], [-10.077, -6.452, 12.699], [-9.186, -3.065, 12.65], [-1.35, 0.347, 12.76], [-8.303, 0.338, 12.68], [-15.35, -8.716, 12.743], [-8.41, -8.697, 12.726], [-7.563, -5.299, 12.71], [-5.755, 1.488, 12.749], [-6.683, -1.914, 12.705], [-12.462, -7.653, 12.764], [-11.558, -4.239, 12.712], [-4.612, -4.261, 12.697], [-13.363, -11.07, 12.792], [-3.727, -0.854, 12.747], [-8.3, -10.494, 14.489], [-7.364, -7.115, 14.442], [-6.508, -3.768, 14.407], [-15.324, -10.565, 14.507], [-5.672, -0.433, 14.452], [-9.787, -8.185, 14.588], [-9.022, -4.877, 14.572], [-8.214, -1.553, 14.535], [-10.677, -11.729, 14.595], [-7.233, 1.713, 14.591], [-12.996, -9.331, 14.471], [-11.962, -5.931, 14.441], [-4.99, -5.958, 14.428], [-3.34, 0.841, 14.492], [-4.126, -2.602, 14.433], [-15.022, -8.46, 17.023], [-17.23, -6.325, 16.521], [-17.825, -9.931, 16.573], [-13.997, -11.325, 17.018], [-20.434, -11.484, 16.869], [-16.797, -12.819, 17.09], [-20.663, -14.66, 16.677], [-23.623, -12.395, 16.869], [-24.04, -15.444, 16.825], [-21.321, -17.937, 16.672], [-25.083, -18.284, 17.082], [-22.85, -20.579, 16.964], [-12.766, -8.396, 19.652], [-15.9, -6.549, 19.537], [-15.714, -9.921, 19.616], [-18.595, -8.282, 19.597], [-18.296, -11.776, 19.517], [-15.172, -13.46, 19.673], [-18.077, -15.176, 19.664], [-21.076, -13.436, 19.481], [-20.853, -16.799, 19.448], [-23.816, -15.169, 19.728], [-23.461, -18.669, 19.668], [-20.489, -20.21, 19.444], [-13.841, -6.754, 22.211], [-16.876, -5.051, 22.211], [-16.607, -8.458, 22.211], [-13.572, -10.161, 22.211], [-19.372, -10.161, 22.211], [-16.337, -11.864, 22.211], [-19.103, -13.568, 22.211], [-22.138, -11.864, 22.211], [-21.868, -15.271, 22.211], [-18.833, -16.975, 22.211], [-24.634, -16.975, 22.211], [-21.599, -18.678, 22.211], [-14.566, -8.623, 24.91], [-17.601, -6.92, 24.91], [-17.332, -10.326, 24.91], [-14.297, -12.03, 24.91], [-20.097, -12.03, 24.91], [-17.062, -13.733, 24.91], [-19.828, -15.437, 24.91], [-22.863, -13.733, 24.91], [-22.594, -17.14, 24.91], [-19.558, -18.844, 24.91], [-25.359, -18.844, 24.91], [-22.324, -20.547, 24.91]]}, "structure_relaxed_by_DFT": {"cell_angstrom": [[-6.07, 3.407, 0.0], [-10.524, -13.628, 0.0], [0.0, 0.0, 30.41]], "elements": ["Ti", "Ti", "Ti", "Ti", "Ti", "Si", "Si", "Si", "Si", "Si", "Si", "Si", "Si", "Si", "Si", "Ti", "Ti", "Ti", "Ti", "Ti", "Si", "Si", "Si", "Si", "Si", "Si", "Si", "Si", "Si", "Si", "Ti", "Ti", "Ti", "Ti", "Ti", "Si", "Si", "Si", "Si", "Si", "Si", "Si", "Si", "Si", "Si", "Ti", "Ti", "Ti", "Ti", "Ti", "Si", "Si", "Si", "Si", "Si", "Si", "Si", "Si", "Si", "Si", "Ti", "Ti", "Ti", "Ti", "Ti", "Si", "Si", "Si", "Si", "Si", "Si", "Si", "Si", "Si", "Si", "Ti", "Ti", "Ti", "Ti", "Ti", "Si", "Si", "Si", "Si", "Si", "Si", "Si", "Si", "Si", "Si", "In", "In", "In", "In", "In", "In", "In", "In", "In", "In", "In", "In", "In", "In", "In", "In", "In", "In", "In", "In", "In", "In", "In", "In", "In", "In", "In", "In", "In", "In", "In", "In", "In", "In", "In", "In", "In", "In", "In", "In", "In", "In", "In", "In", "In", "In", "In", "In"], "positions_angstrom": [[-10.952, -9.877, 5.693], [-10.062, -6.47, 5.693], [-9.171, -3.063, 5.693], [-1.319, 0.344, 5.693], [-8.28, 0.344, 5.693], [-9.478, -12.082, 5.5], [-8.587, -8.675, 5.5], [-7.696, -5.268, 5.5], [-5.915, 1.546, 5.5], [-6.806, -1.861, 5.5], [-12.446, -7.667, 5.622], [-11.555, -4.26, 5.622], [-4.594, -4.26, 5.622], [-13.336, -11.074, 5.622], [-3.703, -0.853, 5.622], [-8.327, -10.563, 7.372], [-7.436, -7.156, 7.372], [-6.545, -3.749, 7.372], [-15.288, -10.563, 7.372], [-5.654, -0.342, 7.372], [-9.936, -8.322, 7.392], [-9.045, -4.915, 7.392], [-8.154, -1.508, 7.392], [-10.826, -11.729, 7.392], [-1.193, -1.508, 7.392], [-12.9, -9.368, 7.321], [-12.009, -5.961, 7.321], [-5.048, -5.961, 7.321], [-3.267, 0.853, 7.321], [-4.157, -2.554, 7.321], [-10.975, -9.87, 9.174], [-10.084, -6.463, 9.174], [-9.194, -3.056, 9.174], [-1.342, 0.351, 9.174], [-8.303, 0.351, 9.174], [-15.385, -8.717, 9.174], [-8.424, -8.717, 9.174], [-7.534, -5.31, 9.174], [-5.752, 1.504, 9.174], [-6.643, -1.903, 9.174], [-12.45, -7.664, 9.174], [-11.56, -4.257, 9.174], [-4.599, -4.257, 9.174], [-13.341, -11.071, 9.174], [-3.708, -0.85, 9.174], [-8.3, -10.57, 10.956], [-7.412, -7.164, 10.946], [-6.522, -3.758, 10.935], [-15.26, -10.572, 10.967], [-5.626, -0.347, 10.955], [-9.947, -8.318, 10.965], [-9.066, -4.915, 10.939], [-8.175, -1.504, 10.936], [-10.83, -11.73, 10.986], [-1.194, -1.503, 10.97], [-12.875, -9.377, 10.96], [-11.994, -5.966, 10.947], [-5.037, -5.967, 10.931], [-3.239, 0.848, 10.965], [-4.142, -2.554, 10.939], [-10.947, -9.86, 12.775], [-10.055, -6.453, 12.74], [-9.163, -3.07, 12.691], [-1.322, 0.331, 12.791], [-8.279, 0.321, 12.72], [-15.346, -8.722, 12.76], [-8.422, -8.696, 12.752], [-7.571, -5.3, 12.729], [-5.757, 1.491, 12.778], [-6.689, -1.912, 12.728], [-12.448, -7.662, 12.782], [-11.548, -4.248, 12.739], [-4.596, -4.267, 12.717], [-13.344, -11.078, 12.822], [-3.709, -0.87, 12.771], [-8.298, -10.514, 14.495], [-7.368, -7.117, 14.461], [-6.504, -3.771, 14.41], [-15.309, -10.571, 14.542], [-5.658, -0.437, 14.473], [-9.808, -8.203, 14.609], [-9.018, -4.87, 14.595], [-8.199, -1.556, 14.562], [-10.684, -11.735, 14.6], [-7.234, 1.72, 14.612], [-12.97, -9.342, 14.499], [-11.977, -5.939, 14.461], [-5.007, -5.957, 14.449], [-3.323, 0.833, 14.509], [-4.13, -2.604, 14.458], [-14.988, -8.486, 16.998], [-17.218, -6.341, 16.515], [-17.763, -9.945, 16.587], [-13.96, -11.396, 17.056], [-20.32, -11.551, 16.878], [-16.721, -12.864, 17.088], [-20.577, -14.696, 16.683], [-23.491, -12.406, 16.837], [-23.986, -15.414, 16.812], [-21.374, -17.932, 16.647], [-25.011, -18.269, 17.067], [-22.844, -20.6, 16.968], [-12.778, -8.466, 19.633], [-15.886, -6.483, 19.526], [-15.775, -9.84, 19.603], [-18.553, -8.255, 19.651], [-18.156, -11.878, 19.563], [-15.041, -13.523, 19.635], [-18.104, -15.244, 19.624], [-21.122, -13.45, 19.469], [-20.903, -16.712, 19.404], [-23.89, -15.256, 19.705], [-23.408, -18.67, 19.658], [-20.55, -20.191, 19.359], [-13.847, -6.745, 22.186], [-16.882, -5.041, 22.186], [-16.613, -8.448, 22.186], [-13.578, -10.152, 22.186], [-19.379, -10.152, 22.186], [-16.343, -11.855, 22.186], [-19.109, -13.558, 22.186], [-22.144, -11.855, 22.186], [-21.875, -15.262, 22.186], [-18.84, -16.965, 22.186], [-24.64, -16.965, 22.186], [-21.605, -18.669, 22.186], [-14.572, -8.614, 24.885], [-17.607, -6.91, 24.885], [-17.338, -10.317, 24.885], [-14.303, -12.021, 24.885], [-20.104, -12.021, 24.885], [-17.069, -13.724, 24.885], [-19.834, -15.428, 24.885], [-22.869, -13.724, 24.885], [-22.6, -17.131, 24.885], [-19.565, -18.834, 24.885], [-25.366, -18.834, 24.885], [-22.33, -20.538, 24.885]]}, "work_of_adhesion_is_capped": "The calculated work to part is larger than the metal's own work of cohesion, so the work of adhesion is the latter. The work to part is the interface's, and a margin of under about 0.1 J/m² doesn't settle which would break first.", "notes_on_the_results": {"warnings": ["The first layer's atoms have moved sideways against one another by 0.8 Å in rms, so that layer has turned or rearranged under the rest of the film, and the results are for that structure. In PET-MAD this placing takes 1.17 J/m² to part, against a median of 1.17 for all 16."]}, "run_times": ["search of a film's placings with PET-MAD (138 atoms): 128 s on 16 vCPUs (AMD EPYC).", "r²SCAN+rVV10 relaxation of a slab, 5 runs (48 to 138 atoms): 77 to 410 s each on 16 vCPUs (AMD EPYC, Intel Xeon)."]}